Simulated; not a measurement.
{"formula": "Ca4PtO6", "space_group": "R-3c", "property": "Seebeck coefficient against doping and temperature", "of": {"carriers": "electrons"}, "method": {"name": "Boltzmann equation at a constant relaxation time, on r²SCAN's bands with spin–orbit coupling", "program": "The DFT code and BoltzTraP2 26.3.1"}, "notes": ["BoltzTraP2 interpolated the bands from 86 k-points that symmetry leaves distinct, and misses further points near the edges by about 1 meV.", "Each mass is that of one parabolic band with as many electrons and the same conductivity or Seebeck coefficient.", "The values without an axis are for grains of all orientations side by side.", "While one sign of carrier conducts, the coefficient depends on how the relaxation time changes with energy, and not on its length. The second set of values has scattering in proportion to the density of states, which in doped crystals missed measurements by more, nearly always falling short, and sometimes had the wrong sign.", "Doping only moves the Fermi level in the static crystal's bands, which is crude at 10²¹ per cm³. Phonon drag and polarons are left out, and whether the crystal can be so doped or so heated isn't calculated.", "The remaining notes are on the crystal's structure and ground state.", "In our tests on compounds of Rh, Ir, Pd, Pt or Au with oxygen or a halogen, the gap in r²SCAN was typically 30 to 50% narrower than HSE06's, which may itself be too wide."], "caution": "Some of these results are doubtful; see the notes after them.", "values": {"net_doping_per_cm3": [1e+18, 1e+19, 1e+20, 1e+21], "seebeck_coefficient_microvolt_per_K": {"300 K": [-715, -517, -325, -153], "600 K": [-806, -608, -410, -216], "900 K": [-840, -641, -443, -245]}, "seebeck_coefficient_with_scattering_by_density_of_states_microvolt_per_K": {"300 K": [-595, -398, -213, -87], "600 K": [-736, -537, -342, -167], "900 K": [-797, -599, -401, -212]}, "seebeck_coefficient_by_axis_microvolt_per_K": {"a": {"300 K": [-703, -505, -312, -143], "600 K": [-797, -598, -401, -209], "900 K": [-834, -635, -437, -240]}, "c": {"300 K": [-754, -556, -361, -179], "600 K": [-827, -628, -430, -232], "900 K": [-851, -653, -454, -255]}}, "conductivity_over_relaxation_time_1e18_per_ohm_m_s": {"300 K": [0.009, 0.09, 0.89, 8.1], "600 K": [0.0072, 0.072, 0.71, 6.7], "900 K": [0.0059, 0.059, 0.59, 5.7]}, "conductivity_over_relaxation_time_by_axis_1e18_per_ohm_m_s": {"a": {"300 K": [0.01, 0.1, 1.0, 8.7], "600 K": [0.0074, 0.074, 0.74, 6.8], "900 K": [0.006, 0.059, 0.59, 5.6]}, "c": {"300 K": [0.0065, 0.065, 0.66, 7.1], "600 K": [0.0066, 0.066, 0.66, 6.6], "900 K": [0.0059, 0.059, 0.59, 5.8]}}, "fermi_level_above_the_conduction_band_bottom_eV": {"300 K": [-0.14, -0.08, -0.02, 0.06], "600 K": [-0.35, -0.23, -0.11, 0.02], "900 K": [-0.58, -0.41, -0.23, -0.04]}, "conductivity_mass_in_electron_masses": {"300 K": [3.1, 3.1, 3.2, 3.5], "600 K": [3.9, 3.9, 4.0, 4.2], "900 K": [4.7, 4.7, 4.8, 5.0]}, "seebeck_mass_in_electron_masses": {"300 K": [5.6, 5.6, 5.8, 6.3], "600 K": [5.6, 5.6, 5.6, 5.5], "900 K": [4.9, 4.9, 4.8, 4.7]}, "highest_power_factor_over_relaxation_time_1e10_W_per_m_K2_s": {"300 K": 19, "600 K": 32, "900 K": 34}, "doping_at_that_power_factor_per_cm3": {"300 K": 1e+21, "600 K": 1e+21, "900 K": 1e+21}, "seebeck_coefficient_at_that_power_factor_microvolt_per_K": {"300 K": -153, "600 K": -216, "900 K": -245}, "gap_of_these_bands_eV": 2.8}, "structure": {"cell": {"a": 9.317, "c": 11.209}, "sites": [["Ca", "6a", 0, 0, 0.25], ["Ca", "18e", 0.3635, 0, 0.25], ["Pt", "6b", 0, 0, 0], ["O", "36f", 0.0334, 0.1923, 0.3951]], "relaxed_in": "r²SCAN", "starting_structure": "a measured one from the Crystallography Open Database"}, "ground_state": {"method": "r²SCAN", "program": "dft", "energy_above_hull_meV_per_atom": 5, "magnetic_order": "none"}, "notes_on_the_results": {"notes": ["The bands have a gap of 2.80 eV, against a gap of 2.86 eV without spin–orbit coupling.", "Within 0.3 eV of their bottom, the conduction bands have minima at Γ (one valley), at Γ (one valley, 0.04 eV higher), at Γ (one valley, 0.17 eV higher) and at Γ (one valley, 0.23 eV higher).", "The highest power factor is sought among the dopings of 10¹⁷ to 10²¹ per cm³ that give the coefficient the carriers' own sign, and leave the Fermi level within 0.5 eV of the gap. At 300, 600 and 900 K it is still rising at one of those limits."], "on_the_method": {"known_error": "In our only tests with gaps over 1 eV in r²SCAN, on three oxides and TiCoSb, whose gaps reach 2.2 eV, it fell short of all 14 measured coefficients, typically by a third."}}, "run_times": {"this_property": ["r²SCAN+SOC single point with band energies, 2 runs (22 atoms, 32 k-points): 26 s (bands at 23 k-points) and 65 s (bands at 103 k-points) on 16 vCPUs (AMD EPYC).", "BoltzTraP2, band interpolation and Boltzmann transport (22 atoms, 10 bands, 86 irreducible k-points): 5 s on 4 vCPUs (AMD EPYC).", "BoltzTraP2, band interpolation and search for valleys (22 atoms, 10 bands, 86 irreducible k-points): 3 s on 4 vCPUs (AMD EPYC).", "Together these used 25 vCPU-minutes."]}}